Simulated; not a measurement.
{"formula": "LiPd6Bi", "space_group": "P4/mmm", "property": "optical response and colour of a metal", "method": {"name": "r²SCAN", "program": "dft", "known_error": "In our tests on 21 metals, its reflectance near 633 nm missed the measured one by 4 percentage points in the median, but by 19 to 28 in copper, TiN and AuAl₂, and in an earlier test by 38 in VN."}, "notes": ["The spectrum is that of independent particles, without local fields or spin–orbit coupling. The free electrons' damping isn't calculated, but taken as 0.1 eV. The transitions between bands are smeared by 0.1 eV, and their lifetimes, which would smooth peaks and dips, are left out.", "A reflectance is a flat surface's at normal incidence, and the colour is that of its mirror reflection in daylight. They and ε are means over polarisations. The film is free-standing and has that mean ε, and the sunlight is AM1.5G. The sphere is far smaller than the wavelength, and a value for a range is a mean over photon energy.", "The lowest plasmon is taken as the first energy at which ε₁ rises through zero with an ε₂ under 2, or under 5 if that zero is sharp."], "structure": {"cell": {"a": 5.598, "c": 4.044}, "sites": [["Li", "1a", 0, 0, 0], ["Pd", "2f", 0, 0.5, 0], ["Pd", "4k", 0.2437, 0.2437, 0.5], ["Bi", "1c", 0.5, 0.5, 0]], "relaxed_in": "r²SCAN", "starting_structure": "a calculated one from the Alexandria database"}, "values": {"unscreened_plasma_energy_of_free_electrons_eV": 3.82, "least_unscreened_plasma_energy_over_polarisations_eV": 3.76, "polarisation_of_plasmon_and_onset": "none, as they are those of the mean ε", "lowest_plasmon_eV": null, "interband_onset_eV": null, "reflectance_percent": {"450 nm": 61, "550 nm": 64, "633 nm": 64, "650 nm": 64}, "permittivity_at_633_nm": {"ε1": -7.9, "ε2": 26}, "interband_ε2": {"0.5 eV": 43, "0.75 eV": 41, "1 eV": 45, "1.25 eV": 51, "1.5 eV": 39, "2 eV": 25, "3 eV": 13, "5 eV": 5.3}, "plasmonic_quality_−ε1/ε2_at_633_nm": 0.3, "colour_CIELAB": {"L*": 84, "a*": 1, "b*": 2, "C*": 2}, "sunlight_absorbed_by_an_opaque_piece_percent": 36, "daylight_through_a_10_nm_film_percent": 19, "width_of_hyperbolic_range_eV": 0.0, "absorption_of_a_small_sphere_in_water_um2_per_um3": {"400 to 700 nm": 14, "700 to 1350 nm": 3.4}, "mean_interband_ε2_from_800_to_2500_nm": 45}, "ground_state": {"method": "r²SCAN", "program": "dft", "energy_above_hull_meV_per_atom": 22, "magnetic_order": "none"}, "notes_on_the_results": {"notes": ["The free electrons' plasma energy is 3.82 eV (3.8 across c and 3.9 along c). The mean ε₁ first rises through zero at 0.60 eV, but with an ε₂ of 49 that is too damped to count as a plasmon. The mean ε has no plasmon up to 24 eV.", "Up to 8 eV, the mean ε₂ of the transitions between bands has a local peak of 51 at 1.2 eV. It is already over 1 at 0.3 eV, the lowest energy that is looked at, so no onset is given.", "At 633 nm, depending on the polarisation, it reflects 67% across c and 59% along c, a contrast of 8 points.", "The absorption of a small sphere of it in water has no strong, clear peak between 0.5 and 5 eV, but rises to 92 μm² per μm³ by 5 eV. The sphere's plasmon needs ε₁ near −3.5 and a small ε₂.", "From 7.82 eV to 8 eV, the highest that is looked at, ε₁ is negative for one polarisation and positive for another, and that is the widest of several such stretches. But to count as hyperbolic it has to be larger in size than ε₂ in both, and no such range is 0.05 eV wide. Within that stretch it comes nearest at 7.92 eV, where ε is −0.05 + 2.6i across c and 0.04 + 2.5i along c."]}, "run_times": {"this_property": ["r²SCAN single point with independent-particle optics (8 atoms, 448 k-points, 112-point k-mesh for the optics, 133 bands, k·p interpolation between the k-points): 2.1 min on 4 vCPUs (Intel Xeon)."]}}